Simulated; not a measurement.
{"formula": "K2Mg2Se2S", "space_group": "C2/m", "property": "spin–orbit splittings at the band edges", "method": {"name": "r²SCAN with spin–orbit coupling", "program": "dft", "known_error": "In our tests on 11 semiconductors with no atom heavier than tellurium, r²SCAN's split-off energies were typically 5% under the measured ones (in Carrier and Wei, arXiv:cond-mat/0403409), while its gaps are usually too narrow, and its spin splittings have had only one test against measurement (Sakano et al., arXiv:1205.3005)."}, "notes": ["The bands, and so the gap, were made self-consistent with spin–orbit coupling, with no atom moved.", "The crystal has an inversion, which with time reversal keeps every level twofold, so no band's spins are split.", "Coordinates of k are in the reciprocal axes of the conventional cell.", "The remaining notes are on the crystal's structure and ground state.", "The gap in r²SCAN+rVV10 is typically 20 to 30% too narrow, by our tests."], "values": {"r²SCAN_gap_without_the_coupling_eV": 3.09, "r²SCAN_gap_with_the_coupling_eV": 3.09, "valence_top_at": "zone-boundary point k = (1, 0, −0.5)", "conduction_bottom_at": "Γ", "valence_spin_splitting_meV": 0, "valence_spin_splitting_coefficient_α_eV_Å": 0, "conduction_spin_splitting_meV": 0, "conduction_spin_splitting_coefficient_α_eV_Å": 0}, "structure": {"cell": {"a": 13.795, "b": 4.214, "c": 7.836, "beta": 122.32}, "sites": [["K", "4i", 0.4356, 0, 0.6634], ["Mg", "4i", 0.1891, 0, 0.0728], ["Se", "4i", 0.1901, 0, 0.7381], ["S", "2a", 0, 0, 0]], "relaxed_in": "r²SCAN+rVV10", "starting_structure": "a calculated one from the Alexandria database"}, "ground_state": {"method": "r²SCAN+rVV10", "program": "dft", "energy_above_hull_meV_per_atom": 20, "magnetic_order": "none"}, "notes_on_the_results": {"notes": ["Without the coupling, neither edge is a threefold level that lies clear of the other bands, so no split-off energy is given."]}, "run_times": {"this_property": ["r²SCAN single point, 2 runs (7 atoms): 11 s (48 k-points) and 22 s (225 k-points) on 4 vCPUs (Intel Xeon).", "r²SCAN single point with band energies, 2 runs (7 atoms, 48 k-points): 6 s (bands at 20 k-points) and 14 s (bands at 103 k-points) on 4 vCPUs.", "r²SCAN+SOC single point with band energies (7 atoms, 48 k-points, with a search for the band edges over many further k-points): 11 s on 16 vCPUs (Intel Xeon).", "Together these used 6.5 vCPU-minutes."]}}